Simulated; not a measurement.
{"formula": "C26H22Br2N2O4", "space_group": "P-1", "property": "refractive index and optical absorption", "method": {"name": "r²SCAN+rVV10 by independent particles, moved to HSE06's gap, without excitons, local fields, phonons or spin–orbit coupling", "program": "dft", "known_error": "In our tests on three crystals of molecules or rare-gas atoms the refractive index was 6 to 9% too high, partly because their relaxed cells are denser than the measured ones."}, "notes": ["Local fields, which are strong in a molecule or a molecular ion, would lower the index most along its bonds, and can halve the birefringence, though they hardly changed a carbonate's.", "The onsets rest on HSE06's gap, which is too narrow in such crystals, and leave out excitons, which lower a real edge and so take back much of that error, or reverse it. In our two tests, that gap lay 0.3 and 0.4 eV above the measured edge of absorption.", "The remaining notes are on the crystal's structure and ground state.", "In a crystal of molecules, the gap in r²SCAN+rVV10 was typically 35 to 45% narrower than by G₀W₀ in our tests."], "structure": {"cell": {"a": 6.992, "b": 7.424, "c": 11.077, "alpha": 95.22, "beta": 93.64, "gamma": 103.07}, "sites": [["C", "2i", 0.0036, 0.1484, 0.1379], ["C", "2i", 0.0509, 0.5822, 0.9687], ["C", "2i", 0.0758, 0.2891, 0.0655], ["C", "2i", 0.1178, 0.0271, 0.1682], ["C", "2i", 0.1814, 0.5356, 0.6405], ["C", "2i", 0.2638, 0.299, 0.0274], ["C", "2i", 0.2819, 0.4101, 0.6843], ["C", "2i", 0.2902, 0.6971, 0.6016], ["C", "2i", 0.369, 0.1722, 0.0624], ["C", "2i", 0.4018, 0.6839, 0.2626], ["C", "2i", 0.4084, 0.3925, 0.3541], ["C", "2i", 0.487, 0.4456, 0.6881], ["C", "2i", 0.4943, 0.735, 0.6029], ["H", "2i", 0.0224, 0.5067, 0.6391], ["H", "2i", 0.0674, 0.9161, 0.2243], ["H", "2i", 0.1093, 0.5341, 0.8855], ["H", "2i", 0.1416, 0.8669, 0.8293], ["H", "2i", 0.1773, 0.6644, 0.0288], ["H", "2i", 0.2, 0.2834, 0.7155], ["H", "2i", 0.2493, 0.366, 0.3519], ["H", "2i", 0.329, 0.4021, 0.9695], ["H", "2i", 0.4246, 0.1381, 0.4285], ["H", "2i", 0.4236, 0.9095, 0.1837], ["H", "2i", 0.5158, 0.1776, 0.034], ["O", "2i", 0.2223, 0.6574, 0.2618], ["O", "2i", 0.4872, 0.1732, 0.7821], ["N", "2i", 0.2984, 0.0382, 0.1313], ["Br", "2i", 0.1564, 0.874, 0.546]], "relaxed_in": "r²SCAN+rVV10", "starting_structure": "a measured one from the Crystallography Open Database"}, "values": {"refractive_index_at_long_wavelengths": 1.8, "electronic_permittivity": 3.25, "refractive_index_at_589_nm": 1.85, "refractive_index_at_589_nm_by_polarisation": {"at 34° from c": 1.54, "at 44° from a": 1.91, "at 38° from b": 2.07}, "birefringence_at_long_wavelengths": 0.467, "birefringence_at_589_nm": 0.527, "abbe_number": 22, "onset_of_direct_absorption_at_1_per_μm_eV": 4.51, "onset_above_band_gap_eV": 0.07, "onset_of_direct_absorption_at_10_per_μm_eV": 4.54, "direct_absorption_at_589_nm_per_μm": 0, "efficiency_of_an_ideal_solar_cell_0.5_μm_thick_by_direct_absorption_percent": 0.0}, "ground_state": {"method": "r²SCAN+rVV10", "program": "dft", "energy_above_hull_meV_per_atom": 229, "magnetic_order": "none"}, "notes_on_the_results": {"notes": ["Every transition is moved up by 0.78 eV, which makes the least direct gap 4.51 eV, as in HSE06. The band gap in HSE06 is 4.44 eV, and without phonons nothing is absorbed between the two.", "The transition across r²SCAN+rVV10's least direct gap, at Γ, is forbidden or nearly so: its Kane energy 2|p|²/m is under 0.01 eV. The first transition at that point whose mean Kane energy is 1 eV or more lies 0.13 eV higher. But absorption is strong just above that gap, so the transition across the least direct gap doesn't describe the edge.", "Some polarisation reaches 1 per μm at 4.51 eV, and at 4.84 eV all of them do, a spread of 0.33 eV. The first polarisation lies at 36° from a and the last at 32° from c, 87° apart.", "Up to 12 eV, the mean ε₂, smoothed by 0.1 eV, has peaks of 2.9 at 5.0 eV, 5.1 at 6.1 eV and 1.8 at 8.1 eV."]}, "run_times": {"this_property": ["HSE06 single point with band energies (56 atoms, 12 k-points, bands at 6 k-points): 43 s on 16 vCPUs (Intel Xeon).", "r²SCAN+rVV10 single point with independent-particle optics (56 atoms, 40 k-points, 20-point k-mesh for the optics, 222 bands, k·p interpolation between the k-points): 31 s on 16 vCPUs (AMD EPYC).", "r²SCAN+rVV10 single point with independent-particle optics (56 atoms, 40 k-points, 1 k-point for the optics, 85 empty bands): 44 s on 16 vCPUs (Intel Xeon).", "Together these used 31 vCPU-minutes."]}}